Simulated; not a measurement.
{"formula": "SmCuCd", "space_group": "P-62m", "property": "optical response and colour of a metal", "method": {"name": "r²SCAN", "program": "our DFT code", "known_error": "In our tests on 21 metals, its reflectance near 633 nm missed the measured one by 4 percentage points in the median, but by 19 to 28 in copper, TiN and AuAl₂, and in an earlier test by 38 in VN."}, "notes": ["The spectrum is that of independent particles, without local fields or spin–orbit coupling. The free electrons' damping isn't calculated, but taken as 0.1 eV. The transitions between bands are smeared by 0.1 eV, and their lifetimes, which would smooth peaks and dips, are left out.", "A reflectance is a flat surface's at normal incidence, and the colour is that of its mirror reflection in daylight. They and ε are means over polarisations. The film is free-standing and has that mean ε, and the sunlight is AM1.5G. The sphere is far smaller than the wavelength, and a value for a range is a mean over photon energy. The dip is the lowest clear local minimum from 390 to 750 nm, and its place is only rough.", "r²SCAN puts the filled d bands of Cu too high, so any transitions from them begin too low, in a true metal by some tenths of an eV. The 4f electrons of Sm are held in the core, so every transition from or to them is missing.", "The lowest plasmon is taken as the first energy at which ε₁ rises through zero with an ε₂ under 2, or under 5 if that zero is sharp. The strongest peak of energy loss can lie far higher. Over 8 eV ε₁ often grazes zero, so the plasmon can be many eV wide, and another zero could have counted. Its energy hasn't been tested against measurement.", "The remaining notes are on the crystal's structure and ground state.", "Sm is calculated as trivalent, with its 4f electrons held in the core, so their moment and levels are left out. Its PAW file is pslibrary's, regenerated with an added f projector that was set by agreement with VASP."], "structure": {"cell": {"a": 7.475, "c": 3.995}, "sites": [["Sm", "3f", 0.4137, 0, 0], ["Cu", "1a", 0, 0, 0], ["Cu", "2d", "1/3", "2/3", 0.5], ["Cd", "3g", 0.7543, 0, 0.5]], "relaxed_in": "r²SCAN", "starting_structure": "a calculated one from the Materials Project"}, "values": {"unscreened_plasma_energy_of_free_electrons_eV": 3.96, "least_unscreened_plasma_energy_over_polarisations_eV": 3.39, "polarisation_of_plasmon_and_onset": "along c", "lowest_plasmon_eV": 11.95, "interband_onset_eV": null, "reflectance_percent": {"450 nm": 52, "550 nm": 58, "633 nm": 51, "650 nm": 50}, "permittivity_at_633_nm": {"ε1": 0.47, "ε2": 18}, "dip_in_reflectance": {"wavelength_nm": 700, "reflectance_percent": 49}, "interband_ε2": {"0.5 eV": 76, "0.75 eV": 50, "1 eV": 31, "1.25 eV": 21, "1.5 eV": 14, "2 eV": 18, "3 eV": 8.5, "5 eV": 7.1}, "colour_CIELAB": {"L*": 80, "a*": -5, "b*": 3, "C*": 6}, "sunlight_absorbed_by_an_opaque_piece_percent": 39, "daylight_through_a_10_nm_film_percent": 25, "width_of_hyperbolic_range_eV": 0.0, "absorption_of_a_small_sphere_in_water_um2_per_um3": {"400 to 700 nm": 20, "700 to 1350 nm": 7.2}, "mean_interband_ε2_from_800_to_2500_nm": 36}, "ground_state": {"method": "r²SCAN", "program": "our DFT code", "energy_above_hull_meV_per_atom": 1, "magnetic_order_without_4f_moments": "none"}, "notes_on_the_results": {"notes": ["The free electrons' plasma energy is 3.96 eV (3.4 across c and 4.9 along c). The plasmon is given for light polarised along c, where the crystal conducts best. That polarisation's ε₁ first rises through zero at 1.75 eV, but with an ε₂ of 14 that is too damped to count as a plasmon. The lowest zero that is sharp, or has little loss, is the plasmon at 11.95 eV.", "Up to 8 eV, the mean ε₂ of the transitions between bands has a local peak of 19 at 2.1 eV. For light polarised along c, the ε₂ of the transitions between bands is already over 1 at 0.3 eV, the lowest energy that is looked at, so no onset is given. A clear window, in which it stays under 1 just above the plasmon, is looked for only where the plasmon lies under 5 eV.", "At 633 nm, by axis, ε is 2.3 + 17i across c and −3.2 + 19i along c. Depending on the polarisation, it reflects 49% across c and 57% along c, a contrast of 8 points.", "Between 0.5 and 5 eV, a small sphere of it in water absorbs with its most prominent peak at 1.64 eV, where its cross-section for each volume is 13 μm² per μm³ and ε is −3.5 + 11i for the polarisation that absorbs most. By 5 eV that cross-section has risen further, to 70. The sphere's plasmon needs ε₁ near −3.5 and a small ε₂.", "From 2.89 eV to 3.43 eV, ε₁ is negative for one polarisation and positive for another, and that is the widest of several such stretches. But to count as hyperbolic it has to be larger in size than ε₂ in both, and no such range is 0.05 eV wide. Within that stretch it comes nearest at 3.24 eV, where ε is −2.1 + 9.2i across c and 2.1 + 9.8i along c."]}, "run_times": {"this_property": ["Our DFT code, r²SCAN single point with independent-particle optics (9 atoms, 396 k-points, 71 empty bands): 28 min on 4 vCPUs (AMD EPYC)."]}}